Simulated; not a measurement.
{"formula": "HfTi2Ni2Pd2As4", "space_group": "Pm", "property": "band gap", "method": {"name": "HSE06, without phonons or spin–orbit coupling, but for the values that name the coupling", "program": "dft", "known_error": "In our tests HSE06 closed several narrow gaps, of up to 0.3 eV, and an optical one of 0.75 eV. A zero can also be false where the real crystal has a lower symmetry."}, "values": {"band_gap_eV": 0.0, "band_gap_with_spin_orbit_eV": 0.0}, "structure": {"cell": {"a": 6.365, "b": 3.778, "c": 7.283, "beta": 90.35}, "sites": [["Hf", "1a", 0, 0, 0], ["Ti", "1a", 0.4956, 0, 0.1464], ["Ti", "1b", 0.9282, 0.5, 0.6256], ["Ni", "1a", 0.0855, 0, 0.3743], ["Ni", "1a", 0.5994, 0, 0.7625], ["Pd", "1b", 0.3099, 0.5, 0.8831], ["Pd", "1b", 0.8248, 0.5, 0.2554], ["As", "1a", 0.2163, 0, 0.6706], ["As", "1a", 0.6869, 0, 0.4555], ["As", "1b", 0.2348, 0.5, 0.2302], ["As", "1b", 0.7036, 0.5, 0.9279]], "relaxed_in": "r²SCAN", "starting_structure": "a calculated one from the Open Quantum Materials Database"}, "ground_state": {"method": "r²SCAN", "program": "dft", "energy_above_hull_meV_per_atom": 37, "band_gap_eV": 0.0, "band_gap_with_spin_orbit_eV": 0.0, "magnetic_order": "none"}, "notes_on_the_results": {"notes": ["The valence and conduction bands overlap, by at least 0.31 eV.", "When HSE06 is made self-consistent with spin–orbit coupling, any gap is still under 0.05 eV."]}, "run_times": {"this_property": ["HSE06 single point with band energies (11 atoms, 105 k-points, bands at 16 k-points): 69 s on 16 vCPUs (Intel Xeon).", "HSE06+SOC single point with band energies (11 atoms, 105 k-points, bands at 3 k-points): 6.2 min on 32 vCPUs (Intel Xeon).", "Together these used 3.6 vCPU-hours."]}}